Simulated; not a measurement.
{"formula": "Ba3Pd4Bi2", "space_group": "C2/m", "property": "relaxed structure and formation energy", "method": {"name": "r²SCAN+rVV10", "program": "dft"}, "notes": ["A learned potential took the relaxation's first steps, and DFT finished it. No distortion of lower symmetry was looked for, except any that an order of spins or orbitals brings, so the crystal may be unstable against one.", "The values with spin–orbit coupling rest on a further run, with no atom moved. All the others leave it out. In our tests on four compounds of Pb, formation energies lay 0.12 eV per atom below measured enthalpies on average without the coupling, and 0.03 below with it.", "The hull is built from a list of measured and predicted phases of these elements, in the same method. Most of those were relaxed by a learned potential and then loosely by DFT, which in a few left the potential's cell as it was.", "In our tests the cohesive energies of 22 transition metals missed by 0.4 eV per atom on average, and a compound carries its elements' errors in proportion.", "Without spin–orbit coupling, which lowers free atoms of Tl, Pb, Bi and Po, the cohesive energy is too high.", "The states at the Fermi level are averaged over about 0.1 eV.", "A label such as Ba1 counts that element's sites, in the structure's order.", "The formation energy is relative to bcc Ba, fcc Pd (ferromagnetic in r²SCAN+rVV10, unlike the real metal; the moments lower that metal by about 10 meV per Pd atom) and rhombohedral Bi.", "Our list of phases has no other structure of this formula, so none was compared."], "values": {"formation_energy_eV_per_atom": -0.733, "energy_above_hull_meV_per_atom": 50, "cohesive_energy_eV_per_atom": 4.02, "band_gap_eV": 0.0, "states_at_fermi_level_per_eV_per_atom": 0.21, "unenhanced_sommerfeld_coefficient_mJ_per_K2_per_mol_of_atoms": 0.5, "density_g_per_cm3": 8.36, "volume_Å3_per_atom": 27.72, "magnetic_order": "none", "formation_energy_with_spin_orbit_eV_per_atom": -0.708, "band_gap_with_spin_orbit_eV": 0.0, "states_at_fermi_level_with_spin_orbit_per_eV_per_atom": 0.24, "dimensions_of_bonding": 3, "is_polar": false, "nearest_neighbours_Å": {"Pd–Pd": 2.75, "Pd–Bi": 2.79, "Ba–Pd": 3.07}, "neighbours": {"Ba1": "8 Pd (2 at 3.07, 2 at 3.63 and 4 at 3.73 Å, the nearest two 180° apart) and 4 Bi at 3.79 Å [2 more Bi at 4.03 Å]", "Ba2": "6 Pd at 3.19 to 3.41 Å, 4 Bi (1 at 3.54, 1 at 3.65 and 2 at 3.79 Å) and 3 Ba (1 at 3.91 and 2 at 4.04 Å)", "Pd1": "2 Pd at 2.75 and 3.06 Å, 2 Bi at 2.92 Å and 6 Ba at 3.34 to 3.63 Å", "Pd2": "3 Bi (1 at 2.79 and 2 at 2.80 Å), 3 Pd (2 at 2.88 and 1 at 3.06 Å) and 4 Ba (1 at 3.07, 1 at 3.19 and 2 at 3.73 Å)", "Bi": "5 Pd (1 at 2.79, 2 at 2.80 and 2 at 2.92 Å) and 6 Ba (1 at 3.54, 1 at 3.65 and 4 at 3.79 Å) [1 more Ba at 4.03 Å]"}, "lowest_mixture_of_other_formulas": [{"formula": "BaPdBi", "space_group": "P-6m2", "share_of_atoms": 0.667, "formation_energy_eV_per_atom": -0.845, "structure_is_by_analogy": true}, {"formula": "BaPd2", "space_group": "Fd-3m", "share_of_atoms": 0.333, "formation_energy_eV_per_atom": -0.657, "structure_is_from": "the Materials Project"}], "energy_above_that_mixture_meV_per_atom": 50}, "structure": {"cell": {"a": 11.415, "b": 4.82, "c": 9.153, "beta": 97.69}, "sites": [["Ba", "2a", 0, 0, 0], ["Ba", "4i", 0.3693, 0, 0.6182], ["Pd", "4i", 0.0777, 0, 0.6284], ["Pd", "4i", 0.2507, 0, 0.9144], ["Bi", "4i", 0.332, 0, 0.2156]], "relaxed_in": "r²SCAN+rVV10", "before_relaxation": {"source": "a calculated one from the Alexandria database", "space_group": "C2/m", "cell": {"a": 11.666, "b": 4.885, "c": 9.306, "beta": 98.23}, "sites": [["Ba", "2a", 0, 0, 0], ["Ba", "4i", 0.3721, 0, 0.6175], ["Pd", "4i", 0.0787, 0, 0.6281], ["Pd", "4i", 0.2539, 0, 0.914], ["Bi", "4i", 0.33, 0, 0.2149]]}}, "notes_on_the_results": {"notes": ["No lower state came from starting with parallel spins.", "Its electrons could fill whole bands, but these overlap the next by at least 1.17 eV."], "on_the_method": {"known_error": "On compounds with a large volume per atom in our tests, it missed measured formation enthalpies by 0.06 eV per atom and volumes by 1.7% on average. Its competing phases and elements may have used any of our builds. Put on one zero, their energies agreed within 0.13 meV per atom in nine of ten, but about one magnetic run in fifty ended in another state."}}, "run_times": {"relaxation_and_ground_state": ["The learned potential PET-MAD, first guess at the structure, which DFT may not use (9 atoms): 14 s on 4 vCPUs (AMD EPYC).", "r²SCAN+rVV10 single point, 2 runs (9 atoms): 16 s (144 k-points, light settings) and 18 s (50 k-points, spin-polarised) on 4 vCPUs (AMD EPYC).", "r²SCAN+rVV10 single point, 3 runs (9 atoms): from 5 s (144 k-points, spin-polarised, light settings) to 13 s (400 k-points) on 16 vCPUs (AMD EPYC), summing to 26 s.", "r²SCAN+rVV10 relaxation (9 atoms, 160 k-points, 6 steps): 14 s on 16 vCPUs (AMD EPYC).", "r²SCAN+rVV10 single point with band energies (9 atoms, 200 k-points, bands at 242 k-points): 19 s on 16 vCPUs (AMD EPYC).", "r²SCAN+rVV10 single point with density of states (9 atoms, 100 k-points, 800-point k-mesh for the density of states): 16 s on 16 vCPUs (AMD EPYC).", "r²SCAN+rVV10+SOC single point with density of states (9 atoms, 100 k-points, 800-point k-mesh for the density of states): 43 s on 16 vCPUs (AMD EPYC).", "Together these used 35 vCPU-minutes."]}}